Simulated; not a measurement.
{"formula": "Ca4Cu3Si", "space_group": "Pmm2", "property": "electric field gradients and quadrupole couplings", "method": {"name": "r²SCAN", "program": "dft", "known_error": "In our tests on 74 crystals, 83 quadrupole couplings of various elements lay typically 10% from the measured ones, and within 25% four times in five, though small ones can be far off."}, "notes": ["The gradients are for atoms at rest. Vzz is the tensor's principal value of largest size. A coupling is the size of eQVzz/h, for the isotope's tabulated quadrupole moment Q (Stone, IAEA, INDC(NDS)-0833, 2021). A site's number counts its element's sites in the structure's order."], "caution": "Some of these results are doubtful; see the notes after them.", "values": {"sites": {"Ca1": {"Vzz_1e21_V_per_m2": 1.06, "asymmetry": 0.86, "isotope": "43Ca", "quadrupole_coupling_size_MHz": 1.05, "highest_NQR_line_MHz": 0.207}, "Ca2": {"Vzz_1e21_V_per_m2": -1.92, "asymmetry": 0.09, "isotope": "43Ca", "quadrupole_coupling_size_MHz": 1.89, "highest_NQR_line_MHz": 0.405}, "Ca3": {"Vzz_1e21_V_per_m2": -0.66, "asymmetry": 0.89, "isotope": "43Ca", "quadrupole_coupling_size_MHz": 0.649, "highest_NQR_line_MHz": 0.127}, "Ca4": {"Vzz_1e21_V_per_m2": 0.82, "asymmetry": 0.21, "isotope": "43Ca", "quadrupole_coupling_size_MHz": 0.806, "highest_NQR_line_MHz": 0.172}, "Cu1": {"Vzz_1e21_V_per_m2": -3.13, "asymmetry": 0.62, "Vzz_axis": "along a", "isotope": "63Cu", "quadrupole_coupling_size_MHz": 16.7, "highest_NQR_line_MHz": 8.86}, "Cu2": {"Vzz_1e21_V_per_m2": -7.46, "asymmetry": 0.08, "Vzz_axis": "along a", "isotope": "63Cu", "quadrupole_coupling_size_MHz": 39.7, "highest_NQR_line_MHz": 19.9}, "Cu3": {"Vzz_1e21_V_per_m2": -3.2, "asymmetry": 0.49, "Vzz_axis": "along a", "isotope": "63Cu", "quadrupole_coupling_size_MHz": 17.0, "highest_NQR_line_MHz": 8.83}, "Si": {"Vzz_1e21_V_per_m2": 2.88, "asymmetry": 0.04}}}, "structure": {"cell": {"a": 4.234, "b": 4.41, "c": 10.268}, "sites": [["Ca", "1a", 0, 0, 0], ["Ca", "1b", 0, 0.5, 0.4964], ["Ca", "1c", 0.5, 0, 0.2838], ["Ca", "1d", 0.5, 0.5, 0.786], ["Cu", "1a", 0, 0, 0.6948], ["Cu", "1b", 0, 0.5, 0.1873], ["Cu", "1c", 0.5, 0, 0.5858], ["Si", "1d", 0.5, 0.5, 0.0902]], "relaxed_in": "r²SCAN", "starting_structure": "a calculated one from the Alexandria database"}, "ground_state": {"method": "r²SCAN", "program": "dft", "energy_above_hull_meV_per_atom": 46, "magnetic_order": "none"}, "notes_on_the_results": {"notes": ["By Löwdin's projections, Cu1's d orbitals hold 9.79 electrons, and dxy + dx²−y² − (dxz + dyz)/2 − dz² is +0.01, with z along the axis of Vzz; Cu2's d orbitals hold 9.73 electrons, and dxy + dx²−y² − (dxz + dyz)/2 − dz² is +0.07, with z along the axis of Vzz; Cu3's d orbitals hold 9.79 electrons, and dxy + dx²−y² − (dxz + dyz)/2 − dz² is +0.01, with z along the axis of Vzz. These counts move charge from anions to cations, so they compare only between sites with like neighbours, and to about 0.03 electron. A positive imbalance makes Vzz more positive, but uneven p orbitals, which aren't counted, often outweigh it.", "At Ca1, Ca2, Ca3, Ca4 and Si, a coarser mesh of k-points may change the gradient by up to a quarter, or by 0.04 × 10²¹ V/m² where it is small.", "Where the asymmetry is near 1, Vzz's sign and axis say little."]}, "run_times": {"this_property": ["r²SCAN single point with electric field gradients, 2 runs (8 atoms): 23 s (968 k-points) and 37 s (2,100 k-points) on 16 vCPUs (AMD EPYC).", "r²SCAN single point (8 atoms, 486 k-points): 65 s on 4 vCPUs (AMD EPYC).", "Together these used 20 vCPU-minutes."]}}